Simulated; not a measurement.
{"formula": "Pt5Ga2", "space_group": "Pnma", "property": "relaxed structure and formation energy", "method": {"name": "r²SCAN", "program": "our DFT code", "known_error": "On alloys and other crystals with few anions or none in our tests, it missed measured formation enthalpies by 0.05 eV per atom and volumes by 1.5% on average. Its competing phases and elements may have used any of our builds. Put on one zero, their energies agreed within 0.13 meV per atom in nine of ten, but about one magnetic run in fifty ended in another state."}, "notes": ["A learned potential took the relaxation's first steps, and DFT finished it. No distortion of lower symmetry was looked for, except any that an order of spins or orbitals brings, so the crystal may be unstable against one.", "The values with spin–orbit coupling rest on a further run, with no atom moved. All the others leave it out. In our tests on six compounds, our DFT code and VASP differed by 0.01 eV per atom on average in the coupling's effect on the formation energy.", "The hull is built from a list of measured and predicted phases of these elements, in the same method. Most of those were relaxed by a learned potential and then loosely by DFT, which in a few left the potential's cell as it was.", "In our tests the cohesive energies of 22 transition metals missed by 0.4 eV per atom on average, and a compound carries its elements' errors in proportion.", "The states at the Fermi level are averaged over about 0.1 eV.", "A label such as Pt1 counts that element's sites, in the structure's order.", "The formation energy is relative to fcc Pt and α-Ga.", "Our list of phases has no other structure of this formula, so none was compared."], "values": {"formation_energy_eV_per_atom": -0.501, "energy_above_hull_meV_per_atom": 20, "cohesive_energy_eV_per_atom": 5.37, "band_gap_eV": 0.0, "states_at_fermi_level_per_eV_per_atom": 0.43, "unenhanced_sommerfeld_coefficient_mJ_per_K2_per_mol_of_atoms": 1.0, "density_g_per_cm3": 17.65, "volume_Å3_per_atom": 14.98, "magnetic_order": "none", "formation_energy_with_spin_orbit_eV_per_atom": -0.467, "band_gap_with_spin_orbit_eV": 0.0, "states_at_fermi_level_with_spin_orbit_per_eV_per_atom": 0.43, "dimensions_of_bonding": 3, "is_polar": false, "nearest_neighbours_Å": {"Pt–Ga": 2.54}, "neighbours": {"Pt1": "5 Ga (2 at 2.55, 1 at 2.63 and 2 at 3.06 Å) and 8 Pt at 2.77 to 2.99 Å", "Pt2": "4 Ga (2 at 2.55 and 2 at 2.89 Å) and 9 Pt at 2.79 to 3.04 Å", "Pt3": "4 Ga at 2.57 to 2.80 Å and 8 Pt at 2.81 to 2.87 Å [cuboctahedron]", "Pt4": "4 Ga (2 at 2.54 and 2 at 3.18 Å) and 9 Pt at 2.77 to 3.04 Å", "Pt5": "5 Ga at 2.56 to 2.93 Å and 8 Pt at 2.85 to 2.99 Å", "Ga1": "12 Pt at 2.54 to 3.18 Å", "Ga2": "10 Pt at 2.55 to 2.93 Å"}, "shortest_distances_of_other_pairs_Å": {"Ga–Ga": 3.4}, "lowest_mixture_of_other_formulas": [{"formula": "Pt3Ga", "space_group": "P4/mbm", "share_of_atoms": 0.571, "formation_energy_eV_per_atom": -0.48, "structure_is_from": "the Materials Project"}, {"formula": "Pt2Ga", "space_group": "Pnma", "share_of_atoms": 0.429, "formation_energy_eV_per_atom": -0.576, "structure_is_by_analogy": true}], "energy_above_that_mixture_meV_per_atom": 20}, "structure": {"cell": {"a": 5.499, "b": 4.084, "c": 18.677}, "sites": [["Pt", "4c", 0.0319, 0.25, 0.0888], ["Pt", "4c", 0.0353, 0.25, 0.3801], ["Pt", "4c", 0.1654, 0.25, 0.8199], ["Pt", "4c", 0.1396, 0.25, 0.2337], ["Pt", "4c", 0.1676, 0.25, 0.5302], ["Ga", "4c", 0.1737, 0.25, 0.6743], ["Ga", "4c", 0.1993, 0.25, 0.9569]], "relaxed_in": "r²SCAN", "before_relaxation": {"source": "a guess, made by putting other elements into another crystal's structure, and relaxing or resizing it with learned potentials", "space_group": "Pnma", "cell": {"a": 5.483, "b": 4.079, "c": 18.752}, "sites": [["Pt", "4c", 0.043, 0.25, 0.0892], ["Pt", "4c", 0.0457, 0.25, 0.3794], ["Pt", "4c", 0.1494, 0.25, 0.8211], ["Pt", "4c", 0.1537, 0.25, 0.2353], ["Pt", "4c", 0.1595, 0.25, 0.5306], ["Ga", "4c", 0.1599, 0.25, 0.6754], ["Ga", "4c", 0.1897, 0.25, 0.9576]]}}, "notes_on_the_results": {"notes": ["The relaxed crystal is itself among the listed phases, one built by analogy with a form of Pd₅Ga₂.", "No lower state came from starting with parallel spins."]}, "run_times": {"relaxation_and_ground_state": ["The learned potential PET-MAD, first guess at the structure, which DFT may not use (28 atoms): 15 s on 4 vCPUs (AMD EPYC).", "Our DFT code, r²SCAN single point (28 atoms, 24 k-points, spin-polarised): 21 s on 4 vCPUs (AMD EPYC).", "Our DFT code, r²SCAN single point, 4 runs (28 atoms): from 21 s (100 k-points, light settings) to 43 s (216 k-points) on 16 vCPUs (Intel Xeon), summing to 2.2 min.", "Our DFT code, r²SCAN relaxation (28 atoms, 96 k-points, 6 steps): 53 s on 16 vCPUs (Intel Xeon).", "Our DFT code, r²SCAN single point with band energies (28 atoms, 120 k-points, bands at 126 k-points): 33 s on 16 vCPUs (AMD EPYC).", "Our DFT code, r²SCAN single point with density of states (28 atoms, 72 k-points, 576-point k-mesh for the density of states): 29 s on 16 vCPUs (Intel Xeon).", "Our DFT code, r²SCAN+SOC single point with density of states (28 atoms, 72 k-points, 576-point k-mesh for the density of states): 1.7 min on 16 vCPUs (AMD EPYC).", "Together these used 96 vCPU-minutes."]}}